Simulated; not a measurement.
{"material": "amorphous As₁₆S₈₄", "family": "infrared chalcogenide glasses", "design": {"base": "S", "second": "As", "second_percent": 16, "third": null, "third_percent": 0, "fourth": null, "fourth_percent": 0}, "nominal_atomic_percent": {"As": 16.0, "S": 84.0}, "method": "One cell of this glass, which learned potentials quenched from the melt and DFT then relaxed. One cell's values scatter about the glass's. The melts were cooled under a load, which was chosen to bring six trial glasses near their measured densities. So fast a quench leaves more disorder than a real glass has, and the composition may really crystallise or unmix. VASP then calculated the cells in r²SCAN+rVV10 at one k-point, without spin. A cell counts as relaxed if no force is over 0.15 eV/Å. A learned potential proposes how the ions follow a strain or a field, and directions in which it slides are pinned. That can leave one cell's modulus a fifth too high. The moduli are Voigt's averages, an upper bound. Neighbours are counted within 0.4 Å of the sum of their covalent radii but not across four-membered rings, and their means are over the atoms. The mean bond length averages each kind of bond's median. The formation energy is from the elements' crystals and molecules, whose runs had their own cutoff and k-meshes, with no correction. The electrons' responses are plain r²SCAN's. The spectrum is of independent electrons on a finer mesh, with the empty bands raised by HSE06's shift. Tauc's line is fitted where α is 100,000 to 400,000 per cm. The index is at 1550 nm, from that spectrum alone. The index leaves out the defects' absorption, below the Tauc gap or under 0.25 eV in r²SCAN. A nearly gapless cell's index can be a fifth from the others'.", "check_against_measurements": {"summary": "Against measurements on chalcogenide films and glasses, this method's mean error, and its root-mean-square error in a change, were: density 3% low and 4% (32 cases, and 1 with no value); Young's modulus 14% low and 20% (32 cases); index 7% high and 11% (18 cases); dielectric constant κ 4% high and 24% (8 cases, and 2 with no value); Tauc gap 22% low and 29% (27 cases). Over amorphous materials of all sorts, they were 1% high and 2% for 50 bond lengths, and 1% high and 13% for 53 coordination numbers. Between like materials the Tauc gap did no better than predicting no change. There were too few cases to judge dielectric constant κ. No formation energy or thermal conductivity was compared.", "properties": {"density": {"bar": "met", "least_change_taken_as_resolved": "10%"}, "Young's modulus": {"bar": "missed, with an error in a change of 20%, against a bar of 13% and 44% for predicting no change", "least_change_taken_as_resolved": "22%"}, "refractive index": {"bar": "missed, with an error in a change of 11%, against a bar of 3.5% and 22% for predicting no change", "least_change_taken_as_resolved": "13%"}, "mean bond length": {"bar": "missed, with an error in a change of 2.7% among films, against a bar of 2% and 22% for predicting no change", "least_change_taken_as_resolved": "4%"}, "mean coordination number": {"bar": "missed, with an error in a change of 13% (15% among films), against a bar of 10% and 69% for predicting no change", "least_change_taken_as_resolved": "17%"}}, "failed": {"Tauc gap, between like materials": "an error in a change of 29%, against a bar of 9% and 24% for predicting no change"}}, "atoms_in_the_cell": {"As": 16, "S": 84}, "density_g_per_cm3": 2.396, "youngs_modulus_gpa": 10.37, "mean_coordination": 2.16, "mean_bond_length_angstrom": 2.157, "formation_energy_ev_per_atom": 0.032, "static_dielectric_constant": 5.741, "refractive_index": 2.198, "tauc_gap_ev": 2.23, "bulk_modulus_gpa": 9.143, "shear_modulus_gpa": 3.955, "electronic_dielectric_constant": 4.976, "hse06_gap_between_levels_at_gamma_ev": 2.403, "failures": [], "structure_from_the_learned_potential": {"cubic_cell_side_angstrom": 13.762, "positions_angstrom": {"As": [[7.0, 1.318, 6.724], [1.562, 12.742, 1.414], [4.898, 3.013, 2.997], [13.358, 0.03, 10.503], [5.018, 12.124, 5.697], [5.835, 7.438, 4.052], [2.946, 0.592, 9.912], [10.222, 4.177, 1.974], [6.605, 8.915, 9.54], [12.98, 10.343, 0.802], [13.127, 10.158, 10.082], [12.881, 1.315, 0.758], [1.979, 3.307, 6.579], [10.163, 6.217, 12.454], [13.754, 5.949, 11.624], [4.745, 11.512, 11.091]], "S": [[5.727, 6.153, 2.154], [8.782, 4.99, 9.202], [3.427, 3.984, 1.559], [11.589, 2.997, 10.915], [0.151, 8.816, 13.13], [10.274, 4.076, 8.079], [7.348, 8.059, 12.699], [6.088, 7.415, 11.206], [1.328, 1.195, 1.217], [11.689, 6.502, 10.798], [0.155, 12.342, 3.224], [5.375, 13.424, 12.19], [1.522, 12.336, 4.694], [4.382, 8.854, 6.977], [6.014, 12.435, 3.68], [11.915, 3.616, 3.349], [5.852, 9.983, 6.184], [12.027, 12.144, 9.816], [0.483, 6.307, 3.508], [8.16, 1.759, 11.615], [1.204, 7.6, 10.531], [2.355, 5.042, 9.391], [10.058, 11.622, 6.22], [11.849, 1.654, 2.812], [0.796, 5.985, 5.52], [9.461, 8.279, 7.355], [6.994, 2.965, 0.474], [7.046, 4.62, 8.137], [11.042, 8.152, 5.985], [11.426, 6.899, 0.514], [6.575, 3.056, 12.255], [6.856, 10.91, 10.61], [9.884, 12.134, 2.485], [5.827, 1.567, 1.472], [8.436, 9.718, 4.198], [11.342, 3.464, 12.898], [8.338, 3.966, 3.283], [3.952, 2.326, 7.198], [1.871, 2.18, 4.572], [6.853, 12.827, 6.788], [0.102, 12.162, 13.566], [4.396, 9.06, 9.038], [12.081, 12.043, 6.198], [8.947, 3.387, 5.13], [11.733, 5.338, 7.439], [3.671, 1.364, 4.054], [3.44, 8.392, 13.291], [3.538, 0.545, 12.121], [7.57, 0.59, 10.087], [9.169, 8.173, 11.796], [11.165, 10.219, 13.142], [0.055, 8.305, 3.392], [5.023, 11.105, 0.802], [10.369, 12.085, 13.026], [8.884, 12.123, 0.696], [1.634, 7.79, 0.336], [4.238, 12.682, 9.156], [3.659, 5.901, 2.221], [1.568, 6.81, 8.682], [1.681, 11.001, 8.202], [1.896, 9.31, 3.27], [8.74, 1.351, 5.231], [0.065, 9.716, 7.92], [9.406, 11.42, 8.129], [11.283, 0.987, 10.832], [13.166, 3.442, 0.085], [10.156, 6.436, 2.066], [12.112, 1.335, 7.522], [8.576, 1.261, 8.389], [7.438, 6.502, 5.411], [10.067, 10.148, 3.075], [6.39, 6.305, 7.223], [0.132, 1.105, 8.52], [2.082, 10.286, 5.022], [1.489, 11.073, 10.271], [2.736, 5.361, 5.835], [11.131, 6.149, 5.632], [0.619, 4.247, 10.154], [10.159, 9.566, 8.748], [12.293, 0.281, 5.793], [7.229, 8.723, 2.808], [4.376, 12.185, 2.405], [4.685, 9.06, 1.021], [4.181, 2.409, 9.233]]}}, "structure_relaxed_by_dft": {"cubic_cell_side_angstrom": 13.92, "positions_angstrom": {"As": [[7.136, 1.395, 6.782], [1.583, 12.936, 1.456], [4.909, 3.039, 3.006], [13.349, 0.057, 10.56], [5.171, 12.291, 5.778], [6.043, 7.5, 4.128], [2.891, 0.497, 9.91], [10.285, 4.138, 1.974], [6.691, 9.08, 9.729], [13.149, 10.516, 0.776], [13.369, 10.286, 10.171], [12.98, 1.266, 0.795], [1.943, 3.263, 6.549], [10.197, 6.321, 12.572], [13.782, 5.993, 11.795], [4.836, 11.661, 11.179]], "S": [[5.857, 6.336, 2.161], [9.029, 5.074, 9.229], [3.484, 4.15, 1.638], [11.524, 2.95, 11.018], [0.17, 8.863, 13.425], [10.486, 4.077, 8.128], [7.475, 8.359, 12.903], [6.072, 7.781, 11.512], [1.272, 1.238, 1.266], [11.744, 6.542, 10.909], [0.159, 12.434, 3.24], [5.333, 13.622, 12.215], [1.467, 12.551, 4.733], [4.58, 8.989, 7.052], [6.14, 12.631, 3.755], [12.051, 3.666, 3.312], [6.032, 10.172, 6.304], [12.146, 12.24, 9.865], [0.606, 6.472, 3.722], [8.134, 1.753, 11.745], [1.201, 7.583, 10.823], [2.168, 5.016, 9.514], [10.312, 11.625, 6.244], [11.94, 1.691, 2.844], [1.067, 6.244, 5.776], [9.608, 8.325, 7.466], [7.049, 3.054, 0.479], [7.279, 4.731, 8.186], [11.247, 8.176, 6.144], [11.461, 6.9, 0.495], [6.643, 3.177, 12.439], [6.962, 11.162, 10.632], [10.051, 12.154, 2.465], [5.811, 1.645, 1.428], [8.621, 9.83, 4.253], [11.326, 3.404, 13.004], [8.452, 4.005, 3.393], [3.824, 2.095, 7.146], [1.827, 2.28, 4.469], [6.977, 13.055, 6.886], [0.23, 12.265, 13.682], [4.507, 9.187, 9.12], [12.309, 12.152, 6.288], [9.172, 3.427, 5.193], [11.993, 5.294, 7.511], [3.583, 1.382, 3.97], [3.456, 8.601, 13.581], [3.433, 0.421, 12.143], [7.556, 0.639, 10.179], [9.26, 8.316, 11.92], [11.415, 10.304, 13.201], [0.119, 8.418, 3.602], [5.043, 11.35, 0.888], [10.533, 12.134, 13.149], [9.06, 12.089, 0.673], [1.676, 7.951, 0.527], [4.149, 12.708, 9.202], [3.807, 6.032, 2.372], [1.531, 6.866, 8.926], [1.734, 11.085, 8.272], [1.954, 9.49, 3.402], [8.911, 1.393, 5.348], [0.093, 9.778, 8.052], [9.54, 11.477, 8.11], [11.251, 0.939, 10.867], [13.177, 3.339, 13.905], [10.115, 6.405, 1.962], [12.14, 1.302, 7.542], [8.642, 1.269, 8.519], [7.659, 6.582, 5.472], [10.251, 10.19, 3.104], [6.649, 6.449, 7.311], [13.885, 1.185, 8.604], [2.182, 10.51, 5.099], [1.531, 11.224, 10.355], [2.863, 5.311, 5.963], [11.344, 6.196, 5.751], [0.385, 4.323, 10.26], [10.265, 9.652, 8.834], [12.432, 0.22, 5.84], [7.341, 8.904, 2.887], [4.472, 12.425, 2.513], [4.744, 9.283, 1.086], [4.139, 2.295, 9.161]]}}, "run_times": ["melt and quench on a learned NEP in LAMMPS, and an anneal on PET-MAD-S 1.6, 6 runs (100 atoms): 1,022 to 1,259 s each on 4 vCPUs (AMD EPYC).", "r²SCAN+rVV10 relaxation in VASP, 6 runs (100 atoms): 494 to 1,982 s each on 16 vCPUs (AMD EPYC, Intel Xeon).", "r²SCAN response to a field in VASP, 3 runs (100 atoms): 976 to 1,517 s each on 16 vCPUs (Intel Xeon).", "r²SCAN+rVV10 force constants in VASP, 3 runs (100 atoms): 447 to 1,111 s each on 16 vCPUs (AMD EPYC, Intel Xeon).", "r²SCAN+rVV10 elastic constants in VASP, 6 runs (100 atoms): 842 to 1,255 s each on 16 vCPUs (AMD EPYC, Intel Xeon).", "HSE06 levels in VASP, 4 runs (100 atoms): 132 to 200 s each on 16 vCPUs (AMD EPYC, Intel Xeon).", "r²SCAN optical spectrum in VASP, 4 runs (100 atoms): 336 to 637 s each on 16 vCPUs (AMD EPYC, Intel Xeon).", "r²SCAN response to a field in VASP, with no result: 2,936 s on 16 vCPUs (Intel Xeon)."]}